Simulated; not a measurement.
{"formula": "Rb2Na3InBr6", "space_group": "C2/m", "property": "band gap", "method": {"name": "HSE06, without phonons or spin–orbit coupling, but for the values that name the coupling", "program": "dft", "known_error": "In our tests on 31 oxides and halides of Zn, Cd, Ga, In, Ge, Sn or Sb, HSE06's gap was nearly always narrower than the measured one, by 0.55 eV on average."}, "notes": ["HSE06's band edges were sought on its k-mesh, at points where the ground state's bands lie at or near their edges, and where its own levels pointed to a narrower gap. So a place that symmetry doesn't fix is usually taken from those bands, and is only rough.", "Coordinates of k are in the reciprocal axes of the conventional cell."], "values": {"band_gap_eV": 3.67, "gap_type": "indirect", "valence_top_at": "near k = (1, 0.15, −0.5)", "conduction_bottom_at": "zone-boundary point k = (0.5, 0.5, 0)", "least_direct_gap_eV": 3.9, "least_direct_gap_at": "zone-boundary point k = (1, 0, −0.5)", "band_gap_with_spin_orbit_eV": 3.63}, "structure": {"cell": {"a": 19.712, "b": 4.398, "c": 9.088, "beta": 106.18}, "sites": [["Rb", "4i", 0.3355, 0, 0.1735], ["Na", "2a", 0, 0, 0], ["Na", "4i", 0.3331, 0, 0.6687], ["In", "2c", 0, 0, 0.5], ["Br", "4i", 0.1583, 0, 0.1019], ["Br", "4i", 0.1729, 0, 0.5558], ["Br", "4i", 0.4899, 0, 0.7651]], "relaxed_in": "r²SCAN+rVV10", "starting_structure": "a calculated one from the Alexandria database"}, "ground_state": {"method": "r²SCAN+rVV10", "program": "dft", "energy_above_hull_meV_per_atom": 39, "band_gap_eV": 3.16, "magnetic_order": "none"}, "notes_on_the_results": {"notes": ["The gap with spin–orbit coupling is HSE06's, less the 0.04 eV that the coupling takes from the gap in r²SCAN on this structure."]}, "run_times": {"this_property": ["HSE06 single point with band energies (12 atoms, 15 k-points, bands at 7 k-points): 20 s on 16 vCPUs (Intel Xeon).", "r²SCAN single point, 2 runs (12 atoms): 5 s (24 k-points) and 21 s (108 k-points) on 4 vCPUs (Intel Xeon).", "r²SCAN single point with band energies (12 atoms, 24 k-points, bands at 65 k-points): 11 s on 16 vCPUs (Intel Xeon).", "r²SCAN single point with band energies, 2 runs (12 atoms, 24 k-points): 13 s (bands at 36 k-points) and 18 s (bands at 30 k-points) on 4 vCPUs (Intel Xeon).", "r²SCAN+SOC single point with band energies (12 atoms, 24 k-points, with a search for the band edges over many further k-points): 14 s on 16 vCPUs (Intel Xeon).", "Together these used 16 vCPU-minutes.", "Of these, the runs added for a study of the band edges with spin–orbit coupling (methods run: r²SCAN, r²SCAN+SOC) used 10 vCPU-minutes.", "A calculation may also rest on runs that weren't added for it."]}}